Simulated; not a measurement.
{"formula": "Mg6RhIn", "space_group": "R-3m", "property": "plasma frequency and Fermi velocity", "method": {"name": "r²SCAN", "program": "The DFT code and BoltzTraP2 26.3.1", "known_error": "In our tests on 28 metals, its plasma frequencies missed the measured ones by 13% in the median and were mostly too high, most of all in the magnets Fe and FeSn, at 1.7 and 2.6 times the measured."}, "notes": ["BoltzTraP2 interpolated the bands from 396 irreducible k-points. The sums over the Fermi surface are at 300 K, without spin–orbit coupling. The plasma frequency is Drude's, unscreened. All electrons are taken to have one mean free path λ, which isn't calculated. Correlations that make electrons heavier are left out."], "structure": {"cell": {"a": 4.76, "c": 23.669}, "sites": [["Mg", "6c", 0, 0, 0.1161], ["Mg", "6c", 0, 0, 0.2529], ["Mg", "6c", 0, 0, 0.3696], ["Rh", "3a", 0, 0, 0], ["In", "3b", 0, 0, 0.5]], "relaxed_in": "r²SCAN", "starting_structure": "a calculated one from the Alexandria database"}, "values": {"plasma_frequency_eV": 5.32, "rms_fermi_velocity_1e5_m_per_s": 7.54, "resistivity_times_mean_free_path_1e-16_ohm_m2": 13.9, "lowest_plasma_frequency_eV": 4.85, "highest_plasma_frequency_eV": 5.54, "resistivity_times_mean_free_path_along_best_axis_1e-16_ohm_m2": 12.8, "resistivity_times_mean_free_path_along_worst_axis_1e-16_ohm_m2": 16.5}, "ground_state": {"method": "r²SCAN", "program": "dft", "energy_above_hull_meV_per_atom": 64, "magnetic_order": "none"}, "notes_on_the_results": {"notes": ["The plasma frequency is 5.54 eV in the ab plane and 4.85 along c, with a root mean square of 5.32. On their own k-mesh, these sums have 0.37 states per eV and atom at the Fermi level.", "The resistivity times λ is 12.8 × 10⁻¹⁶ Ω m² in the ab plane and 16.5 along c, with a harmonic mean of 13.9."]}, "run_times": {"this_property": ["r²SCAN single point with band energies, 2 runs (8 atoms, 256 k-points): 10 s (bands at 58 k-points) and 17 s (bands at 144 k-points) on 4 vCPUs (AMD EPYC).", "r²SCAN single point with band energies, 3 runs (8 atoms, 256 k-points): from 7 s (bands at 320 k-points) to 9 s (bands at 396 k-points) on 16 vCPUs (AMD EPYC), summing to 24 s.", "BoltzTraP2, band interpolation and Boltzmann transport, 3 runs (8 atoms, 6 bands): from 11 s (144 irreducible k-points) to 13 s (58 irreducible k-points) on 4 vCPUs, summing to 36 s.", "Together these used 11 vCPU-minutes."]}}